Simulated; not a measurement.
{"formula": "La2IrPdC", "space_group": "P4/mmm", "property": "electric field gradients and quadrupole couplings", "method": {"name": "r²SCAN", "program": "our DFT code", "known_error": "These runs use's own PAW data, which differ from the ground state's."}, "notes": ["The gradients are for atoms at rest. Vzz is the tensor's principal value of largest size. A coupling is the size of eQVzz/h, for the isotope's tabulated quadrupole moment Q (Stone, IAEA, INDC(NDS)-0833, 2021).", "Spin–orbit coupling is left out, which can move the gradients at and beside Ir. In our tests it moved some heavy elements' by next to nothing, and Bi's in Bi₂Se₃ by over half."], "caution": "Some of these results are doubtful; see the notes after them.", "values": {"sites": {"La": {"Vzz_1e21_V_per_m2": -27.6, "asymmetry": 0.28, "isotope": "139La", "quadrupole_coupling_size_MHz": 137, "highest_NQR_line_MHz": 29.2}, "Ir": {"Vzz_1e21_V_per_m2": -78.6, "asymmetry": 0.0, "Vzz_axis": "along c (towards a neighbouring C)", "isotope": "191Ir", "quadrupole_coupling_size_MHz": 1551, "highest_NQR_line_MHz": 776}, "Pd": {"Vzz_1e21_V_per_m2": 1.87, "asymmetry": 0.0, "isotope": "105Pd", "quadrupole_coupling_size_MHz": 29.8, "highest_NQR_line_MHz": 8.94}, "C": {"Vzz_1e21_V_per_m2": -3.61, "asymmetry": 0.0}}}, "structure": {"cell": {"a": 5.336, "c": 3.834}, "sites": [["La", "2e", 0, 0.5, 0.5], ["Ir", "1a", 0, 0, 0], ["Pd", "1c", 0.5, 0.5, 0], ["C", "1b", 0, 0, 0.5]], "relaxed_in": "r²SCAN", "starting_structure": "a calculated one from the Alexandria database"}, "ground_state": {"method": "r²SCAN", "program": "our DFT code", "energy_above_hull_meV_per_atom": 31, "magnetic_order": "none"}, "notes_on_the_results": {"notes": ["By Löwdin's projections in our DFT code, Ir's d orbitals hold 7.75 electrons, and dxy + dx²−y² − (dxz + dyz)/2 − dz² is +0.62, with z along the axis of Vzz. These counts move charge from anions to cations, so they compare only between sites with like neighbours, and to about 0.03 electron. A positive imbalance makes Vzz more positive, but uneven p orbitals, which aren't counted, often outweigh it.", "The gradient at Pd is what is left of large parts that cancel. In our repeats of gradients over 0.3 × 10²¹ V/m² that passed our other checks, our DFT code's and VASP's sizes differed by over a quarter at 3 of 36 sites of Pd.", "The gradient at Ir is less sure than the known error says.", "At La, Pd and C, a coarser mesh of k-points may change the gradient by up to a quarter, or by 0.04 × 10²¹ V/m² where it is small."]}, "run_times": {"this_property": ["Our DFT code, r²SCAN single point with electric field gradients (5 atoms, 3,630 k-points): 33 s on 4 vCPUs (Intel Xeon).", "Our DFT code, r²SCAN single point with electric field gradients on a coarser k-mesh as a check (5 atoms, 1,764 k-points): 42 s on 4 vCPUs (Intel Xeon).", "Our DFT code, r²SCAN single point (5 atoms, 784 k-points): 11 s on 4 vCPUs (AMD EPYC).", "Together these used 5.7 vCPU-minutes."]}}